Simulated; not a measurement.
{"formula": "Mg2Al2Te2Se3", "space_group": "P-3m1", "property": "one free layer's structure and bands, and the energy to peel it off the crystal", "method": {"name": "r²SCAN+rVV10, with HSE06 for the gap that is marked so", "program": "dft", "known_error": "In our tests its exfoliation energies lay within the wide scatter of measurements for three crystals and 35% under the one measurement for a fourth, the gaps of 11 monolayers were on average a fifth narrower than tunnelling spectra give on a substrate (which itself narrows them), and the ionisation energies of three dichalcogenides were within 0.15 eV of the usual values on a substrate, so that with the narrow gaps their affinities came out 0.4 to 0.6 eV too large, while wide-gap BN's ionisation energy was 1.5 eV too small. Those tests were all without HSE06."}, "notes": ["The layer's other figures leave out spin–orbit coupling.", "The shortest contact between the crystal's layers is Te–Te.", "The layer was relaxed with about 14 Å of vacuum between its images, keeping its symmetry, and wasn't tested for distortions or unstable vibrations. Its cell is converged to about 0.3% by its stress, with any steps made between relaxations in fixed cells.", "The space group and the ground state are the bulk crystal's, as are the sizes of the errors in the later notes, though their warnings about the method hold for the layer too.", "The remaining notes are on the crystal's structure and ground state.", "The gap in r²SCAN+rVV10 is typically 20 to 30% too narrow, by our tests.", "With spin–orbit coupling a gap in r²SCAN+rVV10 is usually too narrow, so it needn't be nearer the real one than the gap without."], "caution": "Some of these results are doubtful; see the notes after them.", "values": {"exfoliation_energy_meV_per_Å2": 14.8, "exfoliation_energy_meV_per_atom": 23, "layer_band_gap_eV": 2.45, "layer_gap_is_direct": false, "layer_least_direct_gap_eV": 2.81, "layer_valence_top_at": "Γ", "layer_conduction_bottom_at": "M", "layer_band_gap_hse06_eV": 2.81, "layer_band_gap_with_spin_orbit_eV": 2.3, "layer_ionisation_energy_eV": 5.37, "layer_electron_affinity_eV": 2.92, "layer_magnetic_order": "none", "layer_thickness_between_outermost_nuclei_Å": 12.94, "layer_strain_when_freed_percent": 0.0, "layer_spacing_in_the_crystal_Å": 16.57, "shortest_contact_between_layers_Å": 4.31}, "structure": {"free_layer": {"layer_group_in_its_standard_setting": "p-3m1", "cell": {"a": 4.038, "b": 4.038, "gamma": 120.0}, "columns": ["element", "x", "y", "height_Å"], "atoms": [["Mg", 0.3333, 0.6667, -1.563], ["Mg", 0.6667, 0.3333, 1.563], ["Al", 0.6667, 0.3333, -5.212], ["Al", 0.3333, 0.6667, 5.212], ["Te", 0.3333, 0.6667, -6.47], ["Te", 0.6667, 0.3333, 6.47], ["Se", 0.6667, 0.3333, -2.915], ["Se", 0.0, 0.0, 0.0], ["Se", 0.3333, 0.6667, 2.915]], "relaxed_in": "r²SCAN+rVV10"}, "bulk_crystal": {"cell": {"a": 4.038, "c": 16.566}, "sites": [["Mg", "2d", "1/3", "2/3", 0.0943], ["Al", "2d", "1/3", "2/3", 0.6854], ["Te", "2d", "1/3", "2/3", 0.3907], ["Se", "1a", 0, 0, 0], ["Se", "2d", "1/3", "2/3", 0.8241]], "relaxed_in": "r²SCAN+rVV10", "starting_structure": "a calculated one, made by putting other elements into a structure from the Materials Project or the Crystallography Open Database and relaxing it with the learned potential PET-OMat"}}, "ground_state": {"method": "r²SCAN+rVV10", "program": "dft", "energy_above_hull_meV_per_atom": 3, "magnetic_order": "none"}, "notes_on_the_results": {"notes": ["Where the edges lie is less sure than the gap, since other valleys may come close.", "In HSE06, by the DFT code, at the same positions and without spin–orbit coupling, the layer's gap is 2.81 eV, indirect by 0.38 eV. The crystal's gap in HSE06 is 2.58 eV.", "In the DFT code's r²SCAN+rVV10, the layer's gap is 2.30 eV with spin–orbit coupling and 2.45 eV without."]}, "run_times": {"this_property": ["r²SCAN+rVV10 single point, 7 runs (9 atoms): from 6 s to 14 s (both of those: 72 k-points) on 4 vCPUs (AMD EPYC), summing to 69 s.", "r²SCAN+rVV10 relaxation in a fixed cell (9 atoms, 36 k-points, cell with vacuum, 4 steps): 14 s on 4 vCPUs (AMD EPYC).", "r²SCAN+rVV10 single point with band energies, 4 runs (9 atoms, 36 k-points, cell with vacuum): from 12 s (bands at 22 k-points) to 16 s (bands at 32 k-points) on 4 vCPUs (AMD EPYC), summing to 58 s.", "HSE06 single point with band energies (9 atoms, 36 k-points, bands at 1 k-point, cell with vacuum): 22 s on 16 vCPUs (AMD EPYC).", "HSE06 single point (9 atoms, 72 k-points): 21 s on 16 vCPUs (Intel Xeon).", "r²SCAN+rVV10+SOC single point with band energies, 2 runs (9 atoms, 25 k-points, cell with vacuum): 8 s (with a search for the band edges over many further k-points) and 10 s (bands at 9 k-points) on 16 vCPUs (AMD EPYC).", "Together these used 26 vCPU-minutes."]}}